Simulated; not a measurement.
{"formula": "Fe4Te3Se", "space_group": "P1", "property": "band gap and magnetic moments under pressure", "method": {"name": "r²SCAN+rVV10, from cells of slightly less and more volume with the shape and atoms relaxed, at 0 K", "program": "dft", "known_error": "In our tests of r²SCAN on nine mostly stiff crystals without moments, the gap's dE/d ln V was on average 1.0 eV from the measured one and its dE/dP 7 meV per GPa, though a soft crystal's error per GPa can be many times that, and those tests say nothing of a magnet's slopes."}, "notes": ["Its molecules, chains or layers are only weakly bound to one another, so the modulus, and any slope per GPa, is rough.", "The slopes leave out spin–orbit coupling, which can change them.", "The remaining notes are on the crystal's structure and ground state.", "In square sheets of Fe in tetrahedra, r²SCAN gives moments that are too large, and often a gap. Real crystals with such sheets are mostly metals, with smaller moments or, as in FeSe and LiFeAs, no magnetic order.", "r²SCAN+rVV10 can choose the wrong magnetic order, or give one to a crystal that really has none."], "caution": "Some of these results are doubtful; see the notes after them.", "values": {"gap_slope_with_pressure_meV_per_GPa": -25.2, "gap_slope_with_log_volume_eV": 0.54, "least_direct_gap_slope_with_log_volume_eV": 0.77, "log_moment_slope_with_log_volume": 0.24, "hydrostatic_bulk_modulus_GPa": 21.3}, "structure": {"cell": {"a": 3.953, "b": 6.256, "c": 7.76, "alpha": 89.13, "beta": 88.26, "gamma": 87.98}, "sites": [["Fe", "1a", 0, 0, 0], ["Fe", "1a", 0.0315, 0.0142, 0.5096], ["Fe", "1a", 0.4672, 0.9983, 0.7474], ["Fe", "1a", 0.5069, 0.0008, 0.2634], ["Te", "1a", 0.4859, 0.269, 0.0021], ["Te", "1a", 0.5261, 0.29, 0.5003], ["Te", "1a", 0.9719, 0.7225, 0.7546], ["Se", "1a", 0.0191, 0.7777, 0.2602]], "relaxed_in": "r²SCAN+rVV10", "starting_structure": "a calculated one from the Materials Project"}, "ground_state": {"method": "r²SCAN+rVV10", "program": "dft", "energy_above_hull_meV_per_atom": 0, "band_gap_eV": 0.55, "band_gap_with_spin_orbit_eV": 0.54, "magnetic_order": "antiferromagnetic"}, "notes_on_the_results": {"notes": ["With 2% less and more volume (steps of 0.02 in ln V), and the shape and atoms relaxed, in the same magnetic order, the pressure changes by +0.46 and −0.39 GPa, which is a bulk modulus of 21.3 GPa. Each 1% of volume changes a by 0.18%, b by 0.63% and c by 0.19%, and the angles too.", "The r²SCAN+rVV10 gap changes by −10 meV when squeezed and by +11 meV when stretched, so dE/d ln V is 0.54 eV and dE/dP is −25.2 meV per GPa.", "The least direct gap changes by −15 meV when squeezed and by +15 meV when stretched, so its dE/d ln V is 0.77 eV and its dE/dP is −36.1 meV per GPa.", "The integral of the spin density's size, which is 1.66 μB per atom, changes by −0.49% when squeezed and by +0.46% when stretched, so d ln m/d ln V is 0.24.", "A slope of under 1 eV in the volume is within the method's error, so even its sign is unsure.", "The remaining notes are on the crystal's structure and ground state.", "The crystal's relaxation began in space group Pmm2 with 8 atoms in the primitive cell, and didn't keep that symmetry."]}, "run_times": {"this_property": ["r²SCAN+rVV10 relaxation in a fixed cell, 9 runs (16 atoms, 120 k-points, spin-polarised): from 61 s (1 step) to 4.0 min (5 steps) on 16 vCPUs (Intel Xeon), summing to 25 min.", "r²SCAN+rVV10 single point with band energies, 3 runs (16 atoms, 120 k-points, bands at 79 k-points, spin-polarised): 70 s to 2.0 min each on 16 vCPUs (Intel Xeon), summing to 4.9 min.", "Together these used 8.0 vCPU-hours."]}}